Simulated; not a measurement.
{"formula": "Sc3AuZn2", "space_group": "P4/mmm", "property": "Mössbauer parameters", "of": {"nucleus": "197Au"}, "method": {"name": "r²SCAN", "program": "dft", "known_error": "Those of linear gold(I) were 11 to 38% too small, and those of square-planar gold(III) up to 1.9 mm/s off, most of all where the measured one is near zero."}, "notes": ["Spin–orbit coupling is left out, which can move the gradients at and beside Au. In our tests it moved some heavy elements' by next to nothing, and Bi's in Bi₂Se₃ by over half.", "The line was fitted to shifts from −1.47 to +2.45 mm/s, so one outside that range may be further off."], "values": {"sites": {"Au": {"isomer_shift_mm_per_s": null, "quadrupole_splitting_mm_per_s": -1.03, "Vzz_1e21_V_per_m2": -9.74, "asymmetry": 0, "Vzz_axis": "along c"}}}, "structure": {"cell": {"a": 3.353, "c": 10.008}, "sites": [["Sc", "1a", 0, 0, 0], ["Sc", "2g", 0, 0, 0.3304], ["Au", "1d", 0.5, 0.5, 0.5], ["Zn", "2h", 0.5, 0.5, 0.1607]], "relaxed_in": "r²SCAN", "starting_structure": "a calculated one from the Alexandria database"}, "ground_state": {"method": "r²SCAN", "program": "dft", "energy_above_hull_meV_per_atom": 4, "magnetic_order": "none"}, "notes_on_the_results": {"notes": ["The parameters are for atoms at rest. Velocities are for the γ ray of 77.3 keV. The splitting has the sign of eQVzz, for the ground level's tabulated quadrupole moment Q of +547 mb (Stone, IAEA, INDC(NDS)-0833, 2021).", "At Au the isomer shift comes out as +5.84 mm/s.", "By Löwdin's projections in the DFT code, Au's d orbitals hold 9.59 electrons, and dxy + dx²−y² − (dxz + dyz)/2 − dz² is +0.01, with z along the axis of Vzz. These counts move charge from anions to cations, so they compare only between sites with like neighbours, and to about 0.03 electron. A positive imbalance makes Vzz more positive, but uneven p orbitals, which aren't counted, often outweigh it.", "The isomer shift is against a source in Pt, from the density at the nucleus by a straight line that is fitted to the measured shifts of 12 sites. It misses those by nearly a fifth of their range, so the shift isn't given as a value."]}, "run_times": {"this_property": ["r²SCAN single point with electric field gradients (6 atoms, 3,468 k-points): 22 s on 4 vCPUs (Intel Xeon).", "r²SCAN single point with electric field gradients on a coarser k-mesh as a check (6 atoms, 1,600 k-points): 34 s on 4 vCPUs (Intel Xeon).", "r²SCAN single point (6 atoms, 768 k-points): 20 s on 4 vCPUs (Intel Xeon).", "Together these used 5.1 vCPU-minutes."]}}